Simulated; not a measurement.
{"fragment": "SiH2I", "formula": "SiH2I", "face": "C54-TiSi₂(111)", "about": "Part of a network of reactions for the thermal atomic layer deposition of TiSi2 on itself. The slab was cut from the crystal at rev-vdW-DF2's lattice (a = 4.805, b = 8.267, c = 8.541 Å), and is 6.9 Å thick, with its lowest 42% of atoms held and Si outermost. In rev-vdW-DF2 it had the lowest surface energy of 26 endings of 9 low-index faces that aren't polar, each in its smallest cell, at chemical potentials midway between those of the film's equilibria with its two neighbouring solids. In rev-vdW-DF2's tests of this slab with Cl, CO and an adatom, a finer k-mesh than the energies' moved an energy of adsorption by up to 0.01 eV (1.1%), a wider cell (where the site was the same) by 0.006 eV (0.5%), and more held layers by 0.04 eV (3.5%), where the percentages are of those energies' mean size. The film is taken to be this form of the crystal, though it may grow in another, or be amorphous.", "method": "Plane-wave PAW DFT. rev-vdW-DF2 made the structures and vibrations, from starts that learned potentials proposed, and r²SCAN+rVV10, optB88-vdW and RPBE are single points on those structures. optB88-vdW is close kin to rev-vdW-DF2, so their agreement shows little, and RPBE has no dispersion, so it binds large fragments too weakly. A star marks what is adsorbed. Each fragment is alone in its cell on a clean face, where a film that grows is crowded and rough. Energies are electronic, with no zero-point energy unless they say so. The slab is Ti24Si48, with its lowest 30 atoms held, in a cell of 1.36 nm² by 22.5 Å, with a dipole correction. Its k-mesh is 2×2 shifted for structures and 3×3 for energies, which are extrapolated from a Gaussian smearing of 0.2 eV. Each energy had a search for lower electronic states. rev-vdW-DF2's also tested for a magnet, and the other methods have spin only where it found one. Free molecules and solids were relaxed in rev-vdW-DF2 too, in cells and meshes of their own, and each method has one cutoff for them and the slab. Atoms count as bonded within 1.22 times the sum of their covalent radii plus 0.1 Å, and hollows of different stacking aren't told apart. Wavenumbers are with the slab held still, so by the reduced mass the stretch of a bond to one of its atoms is too low, by up to about half where that atom is much the lighter.", "search": "The learned potential PET-MAD relaxed 40 starts, which were made by docking it at random sites. It then tried 16 changes to the lowest. Another learned potential relaxed 96 more starts. DFT relaxed 5 of the proposed structures.", "known_errors": ["Against 9 binding energies of H, O and small molecules on Ru, Rh and Ir, derived from measurements, the mean absolute error was 0.33 eV (29% of the mean size) in rev-vdW-DF2, 0.49 (43%) in r²SCAN+rVV10, 0.33 (29%) in optB88-vdW and 0.29 (25%) in RPBE. In rev-vdW-DF2, all of them were too strong. RPBE's error is mostly that of NH₃ and two alkanes, which it binds too weakly or not at all. In rev-vdW-DF2, 7 differences between them of over 0.2 eV (0.61 on average) were 25% off, and 100% had the right sign. So rev-vdW-DF2 missed our pass mark (0.2 eV and 25%, with differences under 50% off and 85% right in sign). Trends between faces are barely tested. No measured case had a halogen, a precursor or a large ligand, or was on Mo or a compound.", "A random 75 early fragments were searched again, about three times as hard and from another seed. In rev-vdW-DF2 that found a state over 0.1 eV lower (3% of a mean formation energy) in 6 of them, by at most 0.8 eV. The larger ones among them had had about 50 to 65 starts on PET-MAD, where later ones have 112."], "first_starts_that_became_something_else_on_PET-MAD": {"SiH2* + I*": 7}, "formation_energy_eV": {"reaction": "SiH4(g) + HI(g) → SiH2I* + 1.5 H2(g)", "rev-vdW-DF2": -1.49, "r²SCAN+rVV10": -1.47, "optB88-vdW": -1.46, "RPBE": -0.79, "range": "0.70 eV, 54% of their mean size (0.03 eV without RPBE)", "signs": "agree"}, "in_rev-vdW-DF2": {"bonded": "Si to 1 Si and 1 Ti; I to 1 Si", "bonds_to_the_slab_Å": {"Si1–Ti(s)": [2.59], "Si1–Si(s)": [2.74], "I4–Si(s)": [2.9]}, "own_bonds_Å": {"Si1–H2": 1.5, "Si1–H3": 1.5, "Si1–I4": 2.69}, "bader_charge_e": -0.33, "bader_charges_e": {"Si1": 1.36, "H2": -0.64, "H3": -0.64, "I4": -0.41}, "work_function_eV": {"clean": 4.68, "with_it": 4.91}, "d_band_centre_of_the_bonded_atoms_when_clean_eV": 1.13, "largest_move_of_a_slab_atom_Å": 0.2, "wavenumbers_cm-1": "21 43 73 99 203 240 398 628 695 885 2073 2086", "poses_and_their_eV_above_it_on_the_structures_mesh": [["Si to 1 Si and 1 Ti; I to 1 Si", 0.0], ["Si to 1 Si and 1 Ti; I to 1 Si", 0.04], ["Si to 1 Si and 1 Ti; H to 1 Ti", 0.15]], "structure_Å": "Si1 0.00 0.00 1.56; H2 -1.04 0.65 2.43; H3 0.31 -1.31 2.23; I4 1.97 1.46 2.67; Ti(s) -0.19 0.44 -0.98; Si(s) -1.84 -1.26 -0.02; Si(s) 1.12 2.48 0.09"}, "run_times": ["a search for a fragment's poses with the learned potential PET-MAD (76 atoms): 209 s on 16 vCPUs (AMD EPYC).", "relaxations with a learned potential, and not DFT (76 atoms): 4 s on one shared H100.", "rev-vdW-DF2 relaxation of a slab, 6 runs (72 to 76 atoms): 25 to 114 s each on 16 vCPUs (AMD EPYC).", "rev-vdW-DF2 single point on a slab, with a search for lower electronic states, 3 runs (72 to 76 atoms): 15 to 272 s each on 16 vCPUs (AMD EPYC, Intel Xeon).", "r²SCAN+rVV10 single point on a slab, with a search for lower electronic states, 2 runs (72 to 76 atoms): 68 to 96 s each on 16 vCPUs (AMD EPYC).", "optB88-vdW single point on a slab, with a search for lower electronic states, 2 runs (72 to 76 atoms): 23 to 59 s each on 16 vCPUs (AMD EPYC).", "RPBE single point on a slab, with a search for lower electronic states, 2 runs (72 to 76 atoms): 29 to 31 s each on 16 vCPUs (AMD EPYC).", "rev-vdW-DF2 force constants of an adsorbate by finite differences in the DFT code (76 atoms): 366 s on 16 vCPUs (AMD EPYC)."]}